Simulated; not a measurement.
{"formula": "Ba3IrO7", "space_group": "P4/mbm", "property": "electric field gradients and quadrupole couplings", "method": {"name": "r²SCAN", "program": "dft", "known_error": "These runs use the DFT code's usual PAW data, as the ground state did."}, "notes": ["The gradients are for atoms at rest. Vzz is the tensor's principal value of largest size. A coupling is the size of eQVzz/h, for the isotope's tabulated quadrupole moment Q (Stone, IAEA, INDC(NDS)-0833, 2021). A site's number counts its element's sites in the structure's order.", "Spin–orbit coupling is left out, which can move the gradients at and beside Ir. In our tests it moved some heavy elements' by next to nothing, and Bi's in Bi₂Se₃ by over half.", "The gradients are those of the magnetic state, whose order, uneven filling of the orbitals or slight distortion can give a site a gradient or an asymmetry that the structure's symmetry forbids. Where it makes a site's atoms differ, the largest is given. An NQR line leaves out the hyperfine field of that order, which would split it.", "The gradient at Ir depends on how its open d shell is filled, which spin–orbit coupling, left out here, can change. In our tests on four salts of Fe with nearly degenerate d orbitals, the splittings were mostly 1.6 to 3 times too large.", "The remaining notes are on the crystal's structure and ground state.", "Without a U, r²SCAN can turn an insulating oxide or halide with moments into a metal.", "The magnetic orders were compared without spin–orbit coupling, which is strong on Ir, and can change which is lowest.", "r²SCAN can give a metal moments that are too large, or that the real one lacks, and can choose the wrong order."], "caution": "The crystal's structure or ground state is in some doubt; see the notes after the results.", "structure": {"cell": {"a": 7.833, "c": 5.663}, "sites": [["Ba", "2a", 0, 0, 0], ["Ba", "4h", 0.1833, 0.6833, 0.5], ["Ir", "2d", 0, 0.5, 0], ["O", "2b", 0, 0, 0.5], ["O", "4g", 0.1701, 0.6701, 0], ["O", "8k", 0.3829, 0.8829, 0.2364]], "relaxed_in": "r²SCAN", "starting_structure": "a calculated one from the Alexandria database"}, "values": {"sites": {"Ba1": {"Vzz_1e21_V_per_m2": -7.42, "asymmetry": 0.0, "isotope": "137Ba", "quadrupole_coupling_size_MHz": 42.3, "highest_NQR_line_MHz": 21.2}, "Ba2": {"Vzz_1e21_V_per_m2": -3.38, "asymmetry": 0.35, "isotope": "137Ba", "quadrupole_coupling_size_MHz": 19.3, "highest_NQR_line_MHz": 9.84}, "Ir": {"Vzz_1e21_V_per_m2": 20.3, "asymmetry": 0.18, "Vzz_axis": "along c", "isotope": "191Ir", "quadrupole_coupling_size_MHz": 400, "highest_NQR_line_MHz": 201}, "O1": {"Vzz_1e21_V_per_m2": -2.95, "asymmetry": 0.0, "isotope": "17O", "quadrupole_coupling_size_MHz": 1.82, "highest_NQR_line_MHz": 0.547}, "O2": {"Vzz_1e21_V_per_m2": 5.46, "asymmetry": 0.76, "isotope": "17O", "quadrupole_coupling_size_MHz": 3.38, "highest_NQR_line_MHz": 0.931}, "O3": {"Vzz_1e21_V_per_m2": 4.09, "asymmetry": 0.63, "isotope": "17O", "quadrupole_coupling_size_MHz": 2.53, "highest_NQR_line_MHz": 0.711}}}, "ground_state": {"method": "r²SCAN", "program": "dft", "energy_above_hull_meV_per_atom": 112, "magnetic_order": "ferromagnetic", "kind_of_order_is_decided_in_this_method": false}, "notes_on_the_results": {"notes": ["By Löwdin's projections in the DFT code, Ir's d orbitals hold 6.39 electrons, and dxy + dx²−y² − (dxz + dyz)/2 − dz² is +0.22, with z along the axis of Vzz. These counts move charge from anions to cations, so they compare only between sites with like neighbours, and to about 0.03 electron. A positive imbalance makes Vzz more positive, but uneven p orbitals, which aren't counted, often outweigh it.", "The gradient at Ir is less sure than the known error says.", "At Ba1, Ba2, O1, O2 and O3, a coarser mesh of k-points may change the gradient by up to a quarter, or by 0.04 × 10²¹ V/m² where it is small.", "The remaining notes are on the crystal's structure and ground state.", "The magnetic order is undecided, since the lowest states are too close to rank with confidence."]}, "run_times": {"this_property": ["r²SCAN single point with electric field gradients (22 atoms, 512 k-points, spin-polarised): 5.7 min on 4 vCPUs (Intel Xeon).", "r²SCAN single point with electric field gradients on a coarser k-mesh as a check (22 atoms, 250 k-points, spin-polarised): 3.6 min on 4 vCPUs (Intel Xeon).", "r²SCAN single point (22 atoms, 384 k-points, spin-polarised): 63 s on 16 vCPUs (AMD EPYC).", "Together these used 54 vCPU-minutes."]}}